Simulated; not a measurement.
{"formula": "LaCeGeCl2", "space_group": "P3m1", "property": "one free layer's structure and bands, and the energy to peel it off the crystal", "method": {"name": "r²SCAN+rVV10, with HSE06 for the gap that is marked so", "program": "dft", "known_error": "Layers with moments or a Hubbard U are all but untested against measurement, and in our tests of r²SCAN+rVV10 on others its exfoliation energies lay within the wide scatter of measurements for three crystals and 35% under the one measurement for a fourth, the gaps of 11 monolayers were on average a fifth narrower than tunnelling spectra give on a substrate (which itself narrows them), and the ionisation energies of three dichalcogenides were within 0.15 eV of the usual values on a substrate, so that with the narrow gaps their affinities came out 0.4 to 0.6 eV too large, while wide-gap BN's ionisation energy was 1.5 eV too small. Those tests were all without HSE06."}, "notes": ["Energies are for each Å² that the layer has in the crystal.", "The gap is called direct or indirect in the zone of the layer's magnetic cell.", "X lies along the layer's a, and Y along its b.", "The f electrons may fill other orbitals in each run in HSE06, which isn't checked, so those gaps are less sure.", "The layer is polar, so its ionisation energies and affinities are for its lower face and then its upper one, by the heights in its structure.", "The layer's values leave out spin–orbit coupling.", "The free layer keeps the order of spins that it has within the crystal, and no other was tried.", "The shortest contact between the crystal's layers is Cl–Cl.", "The layer was relaxed with about 14 Å of vacuum between its images, keeping its symmetry, and wasn't tested for distortions or unstable vibrations. Its cell is converged to about 0.3% by its stress, with any steps made between relaxations in fixed cells.", "The space group and the ground state are the bulk crystal's, as are the sizes of the errors in the later notes, though their warnings about the method hold for the layer too.", "The remaining notes are on the crystal's structure and ground state.", "r²SCAN leaves the 4f electron of trivalent Ce at the Fermi level, which can make an insulator a metal. A partly filled 4f shell has several states in r²SCAN, and a calculation can end in one that is up to 0.1 eV per atom above the lowest.", "Beside the open 4f shell of trivalent Ce, Eu or Yb, the gap in r²SCAN+rVV10 usually opens at the 4f levels, and was 4 to 8 times too narrow in our tests on five oxides.", "r²SCAN+rVV10 can choose the wrong magnetic order, or give one to a crystal that really has none."], "caution": "Some of these results are doubtful; see the notes after them.", "structure": {"free_layer": {"layer_group_in_its_standard_setting": "p3m1", "cell": {"a": 4.326, "b": 7.491, "gamma": 90.0}, "columns": ["element", "x", "y", "height_Å", "moment_within_its_sphere_μB"], "atoms": [["La", 0.0, 0.6667, -1.692, 0.0], ["La", 0.5, 0.1667, -1.692, 0.0], ["Ce", 0.0, 0.9999, 1.742, -1.02], ["Ce", 0.5, 0.4999, 1.742, 1.02], ["Ge", 0.0, 0.3332, 0.043, -0.01], ["Ge", 0.5, 0.8333, 0.043, 0.01], ["Cl", 0.0, 0.0, -3.275, 0.0], ["Cl", 0.5, 0.5, -3.275, 0.0], ["Cl", 0.0, 0.6666, 3.275, 0.0], ["Cl", 0.5, 0.1666, 3.275, 0.0]], "relaxed_in": "r²SCAN+rVV10"}, "bulk_crystal": {"cell": {"a": 4.413, "c": 8.53}, "sites": [["La", "1a", 0, 0, 0], ["Ce", "1b", "1/3", "2/3", 0.3966], ["Ge", "1c", "2/3", "1/3", 0.1998], ["Cl", "1a", 0, 0, 0.5624], ["Cl", "1b", "1/3", "2/3", 0.8266]], "relaxed_in": "r²SCAN+rVV10", "starting_structure": "a calculated one from the Open Quantum Materials Database"}}, "values": {"exfoliation_energy_meV_per_Å2": 15.6, "exfoliation_energy_meV_per_atom": 53, "layer_band_gap_eV": 0.35, "layer_gap_is_direct": null, "layer_least_direct_gap_eV": 0.35, "layer_least_direct_gap_at": "S", "layer_band_gap_hse06_eV": 0.78, "layer_ionisation_energy_eV": [4.3, 4.25], "layer_electron_affinity_eV": [3.95, 3.91], "layer_step_in_vacuum_level_eV": 0.05, "layer_magnetic_order": "antiferromagnetic", "layer_thickness_between_outermost_nuclei_Å": 6.55, "layer_strain_when_freed_percent": -2.0, "layer_spacing_in_the_crystal_Å": 8.53, "shortest_contact_between_layers_Å": 3.4}, "ground_state": {"method": "r²SCAN+rVV10", "program": "dft", "energy_above_hull_meV_per_atom": 0, "magnetic_order": "antiferromagnetic"}, "notes_on_the_results": {"notes": ["Those differ slightly, which adds to the error of any difference between the runs, and can by itself fail a check.", "The layer's gap comes out indirect, with its valence top at X and its conduction bottom at S, but by under 0.1 eV, too little for the method to settle.", "In HSE06, by the DFT code, at the same positions and without spin–orbit coupling or a dipole correction, the layer's gap is 0.78 eV. The crystal's gap in HSE06 is 0.75 eV.", "The cell given is the layer's magnetic one, with 2 times the area of its chemical cell.", "The layer keeps about the crystal's gap, which suggests that its f electrons fill the same orbitals. If they don't, the exfoliation energy may be far off.", "The remaining notes are on the crystal's structure and ground state.", "The crystal's relaxation moved far from the starting structure."]}, "run_times": {"this_property": ["r²SCAN+rVV10 single point, 8 runs (10 atoms, 140 k-points, spin-polarised): 21 to 32 s each on 16 vCPUs, summing to 3.6 min.", "r²SCAN+rVV10 single point, 2 runs (10 atoms, spin-polarised, cell with vacuum): 67 s (35 k-points) and 98 s (28 k-points) on 16 vCPUs.", "r²SCAN+rVV10 relaxation in a fixed cell, 4 runs (10 atoms, 28 k-points, spin-polarised, cell with vacuum): from 2.3 min (3 steps) to 2.8 min (6 steps) on 16 vCPUs, summing to 10 min.", "r²SCAN+rVV10 single point with band energies, 3 runs (10 atoms, 35 k-points, spin-polarised, cell with vacuum): from 1.9 min (bands at 11 k-points) to 2.1 min (bands at 83 k-points) on 16 vCPUs (AMD EPYC), summing to 5.9 min.", "HSE06 single point with band energies, 2 runs (10 atoms, 15 k-points, bands at 3 k-points, spin-polarised, cell with vacuum): 7.0 to 13 min each on 32 vCPUs (Intel Xeon).", "HSE06 single point with band energies, 2 runs (10 atoms, 36 k-points, bands at 1 k-point, spin-polarised): 7.1 to 13 min each on 16 vCPUs.", "PBEsol+U single point, with its SCF unconverged (10 atoms, 6 k-points, spin-polarised, cell with vacuum): 77 s on 16 vCPUs (AMD EPYC).", "PBEsol+U single point, with its SCF unconverged (10 atoms, 6 k-points, spin-polarised, cell with vacuum): 7.5 min on 4 vCPUs (Intel Xeon).", "PBEsol+U single point, 5 runs (10 atoms, spin-polarised): from 11 s (10 k-points) to 2.8 min (6 k-points, cell with vacuum) on 4 vCPUs, summing to 4.8 min.", "PBEsol+U search for the lowest filling of the orbitals, 2 runs (10 atoms, spin-polarised, light settings): 33 s (10 k-points) and 66 s (6 k-points, cell with vacuum) on 4 vCPUs.", "Together these used 23 vCPU-hours."]}}